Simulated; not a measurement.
{"material": "AlN with Ca on 16.7% of the cation sites and Ti on 16.7% of the cation sites, as a (0001) film at -2% biaxial strain", "series": ["AlN with 8 X on cation sites and 8 Ti on cation sites, in a cell of 48 formula units, as a film at -2% strain: the element X changes", "AlN with n Ca on cation sites and n Ti on cation sites, in a cell of 48 formula units, as a film at -2% strain: the number n changes", "AlN with 8 Ca on cation sites and 8 Ti on cation sites, in a cell of 48 formula units, as a film: the strain changes", "AlN with 8 Ca on cation sites and 8 X on cation sites, in a cell of 48 formula units, as a film at -2% strain: the element X changes"], "method": "Plane-wave PAW DFT in our DFT code, with static nuclei, in a neutral periodic cell of 48 formula units, Al32Ca8Ti8N48. Structures were searched with the learned potential PET-MAD, which also proposed the steps, and relaxed on r²SCAN+rVV10's forces at the k-point (¼, ¼, ¼). Values in r²SCAN, PBEsol and LDA are each relaxed again in that functional, on its own lattice, and HSE06's are single points on the r²SCAN+rVV10 structures. Energies, gaps and charges are taken on four k-points that include Γ, after a search for lower electronic states, which also tries spin in the main method, and in the others if the gap is narrow. A gap is between the last filled and the first empty level there, a defect's included. The smooth cutoff is centred at 570 eV, or 510 eV in HSE06. The film is a bulk cell with no surfaces, whose plane is held at this strain from the same composition's stress-free wurtzite phase (positive is tensile). Its height is free. The cations are in one fixed quasi-random arrangement. Coordinations are Hoppe's effective ones, with their weighted bond lengths. The layered structure is the wurtzite's own cell, relaxed with each column's mean buckling held at zero, so it needn't be a minimum. Two cells' levels are lined up by the mean electrostatic potential at their N atoms. There is no vibrational, surface or interface energy.", "known_errors": ["The checks against measurements give mean differences, for r²SCAN+rVV10 unless another method is named. Our marks were set beforehand. A value's is in brackets, and changes between compositions or stresses have to be within 50% of their size, with 80% going the right way.", "The lattice constant a, against AlScN and GaScN films: 0.8% off on 13 values (mark 1%); the changes are 31% off; 9 of 9 go the right way. This met our marks.", "The ratio c/a, against AlScN, AlBN, GaScN and ZnMgO films: 0.9% off on 20 values (mark 1.5%); the changes are 33% off; 12 of 12 go the right way. This met our marks.", "The HSE06 gap, against AlScN, AlBN, AlYN and ZnMgO films: 12% off on 13 values (mark 10%); the changes are 39% off; 7 of 8 go the right way. This missed our marks.", "The dopant's share past which rock salt is lower than wurtzite, against where it first appears in films: 33% off on 4 values (mark 25%). This missed our marks. It's 49% against 35 to 40% in AlScN, 37% against 58% in ZnMgO, and 19% against 30% in AlCrN.", "Other dopants weren't checked, nor the effects of vacancies or strain.", "VASP's r²SCAN+rVV10 differs by 1% on 7 energies (of 339 meV per formula unit on average).", "In undoped crystals, on 33 energies (of 350 meV per formula unit on average), the differences from the RPA are 3% for r²SCAN+rVV10, 5% for r²SCAN, 9% for PBEsol, 6% for LDA and 4% for HSE06.", "A doped cell's stress-free phases are searched twice, the second time harder. So a lower form may remain.", "Another quasi-random arrangement of the dopants changed 36 energies between phases by 5% on average, and 27 meV per formula unit at most."], "energy_over_the_wurtzite_phase_meV_per_formula_unit": {"layered hexagonal (held flat)": {"r²SCAN+rVV10": 479.7, "r²SCAN": 486.1, "PBEsol": 430.1, "LDA": 431.6, "HSE06": 479.7, "methods_agree_on_the_sign": "yes"}}, "lowest_of_these": {"r²SCAN+rVV10": "wurtzite", "r²SCAN": "wurtzite", "PBEsol": "wurtzite", "LDA": "wurtzite", "HSE06": "wurtzite"}, "changes": {"from": "AlN with Ca on 16.7% of the cation sites and Ti on 16.7% of the cation sites, as a (0001) film at 0% biaxial strain", "the layered hexagonal (held flat) phase's energy over the wurtzite phase's, in meV per formula unit": {"r²SCAN+rVV10": 145.3, "r²SCAN": 142.5, "PBEsol": 140.8, "LDA": 146.2, "HSE06": 142.8, "methods_agree_on_the_sign": "yes"}, "the wurtzite phase's gap, in eV": {"r²SCAN+rVV10": -0.01, "r²SCAN": -0.02, "PBEsol": 0.0, "LDA": 0.0, "HSE06": -0.02, "methods_agree_on_the_sign": "too close to tell"}, "the wurtzite phase's last filled and first empty levels, in eV": {"HSE06": [-0.03, -0.06]}}, "phases": {"wurtzite": {"search": "PET-MAD relaxed 17 starts, of which 17 kept this phase, and r²SCAN+rVV10 refined 1.", "r²SCAN+rVV10": {"a_A": 3.185, "c_A": 5.191, "c_over_a": 1.63, "mean_u": 0.3799, "least_and_most_buckling_of_a_column_A": [0.24, 0.78], "volume_per_cation_site_A3": 22.8, "by_element": {"Al": {"coordination": 3.9, "bond_A": 1.888, "bader_charge_e": 2.49}, "Ca": {"coordination": 4.0, "bond_A": 2.252, "bader_charge_e": 1.43}, "Ti": {"coordination": 3.9, "bond_A": 1.912, "bader_charge_e": 2.01}, "N": {"coordination": 3.5, "bond_A": 1.903, "bader_charge_e": -2.23}}, "mean_stress_in_the_plane_GPa": -6.7}, "r²SCAN": {"a_A": 3.189, "c_A": 5.201}, "PBEsol": {"a_A": 3.19, "c_A": 5.189}, "LDA": {"a_A": 3.164, "c_A": 5.142}, "gap_eV": {"r²SCAN+rVV10": 1.6, "r²SCAN": 1.6, "PBEsol": 1.36, "LDA": 1.33, "HSE06": 2.46}}, "layered hexagonal (held flat)": {"r²SCAN+rVV10": {"a_A": 3.185, "c_A": 4.653, "c_over_a": 1.461, "mean_u": 0.5, "least_and_most_buckling_of_a_column_A": [0.0, 0.0], "volume_per_cation_site_A3": 20.44, "by_element": {"Al": {"coordination": 3.3, "bond_A": 1.809, "bader_charge_e": 2.51}, "Ca": {"coordination": 4.4, "bond_A": 2.171, "bader_charge_e": 1.36}, "Ti": {"coordination": 3.6, "bond_A": 1.876, "bader_charge_e": 2.02}, "N": {"coordination": 3.1, "bond_A": 1.838, "bader_charge_e": -2.23}}, "mean_stress_in_the_plane_GPa": -37.8}, "r²SCAN": {"a_A": 3.189, "c_A": 4.701}, "PBEsol": {"a_A": 3.19, "c_A": 4.602}, "LDA": {"a_A": 3.164, "c_A": 4.535}, "gap_eV": {"r²SCAN+rVV10": 0.95, "r²SCAN": 1.0, "PBEsol": 0.64, "LDA": 0.59, "HSE06": 1.72}, "last_filled_and_first_empty_levels'_shifts_from_the_wurtzite_phase_eV": {"HSE06": [0.47, -0.28]}}}, "r²SCAN+rVV10_structure_of_the_wurtzite_phase": {"cell_A": [[9.555, 0.0, 0.0], [0.0, 11.033, 0.0], [0.0, 0.0, 10.382]], "fractional_positions": {"Al": "0.9971 0.0055 0.9972; 0.1686 0.2451 0.0025; 0.0019 0.1568 0.2471; 0.9947 0.0051 0.5014; 0.1611 0.2569 0.5046; 0.9981 0.1706 0.7474; 0.1609 0.4181 0.7409; 0.9864 0.6695 0.2615; 0.1587 0.9206 0.2544; 0.9934 0.5002 0.5118; 0.9919 0.6666 0.7404; 0.1530 0.9141 0.7472; 0.3306 0.1618 0.2555; 0.5053 0.4118 0.2566; 0.5058 0.2535 0.4928; 0.3309 0.4981 0.0184; 0.5058 0.7344 0.0002; 0.5099 0.9205 0.2626; 0.5137 0.7510 0.4967; 0.5156 0.9027 0.7430; 0.8380 0.2499 0.9903; 0.6699 0.1620 0.2578; 0.6718 0.0012 0.5015; 0.8359 0.2462 0.5001; 0.6713 0.1706 0.7367; 0.8366 0.4148 0.7424; 0.6648 0.4932 0.0016; 0.8311 0.9218 0.2628; 0.6751 0.4986 0.5000; 0.8300 0.7559 0.5082; 0.6731 0.6633 0.7416; 0.8385 0.9266 0.7430", "Ca": "0.1627 0.4051 0.2519; 0.3395 0.9858 0.9927; 0.3352 0.9999 0.4958; 0.3356 0.1589 0.7415; 0.5089 0.4191 0.7566; 0.3358 0.6956 0.7639; 0.6627 0.0091 0.9912; 0.8186 0.7595 0.9848", "Ti": "0.9979 0.4975 0.9912; 0.1525 0.7463 0.0127; 0.1550 0.7502 0.4935; 0.5041 0.2554 0.0119; 0.3369 0.6718 0.2391; 0.3312 0.5012 0.5023; 0.8330 0.4117 0.2473; 0.6709 0.6661 0.2553", "N": "0.9940 0.9952 0.1869; 0.1647 0.2184 0.1788; 0.0003 0.1682 0.4334; 0.1582 0.4264 0.4630; 0.0043 0.0098 0.6822; 0.1431 0.2621 0.6834; 0.0051 0.1715 0.9356; 0.1702 0.4155 0.9496; 0.9751 0.5153 0.1781; 0.1508 0.7498 0.2040; 0.9857 0.6598 0.4432; 0.1342 0.9063 0.4319; 0.9972 0.5022 0.6950; 0.1332 0.7590 0.6697; 0.0148 0.6525 0.9233; 0.1389 0.8962 0.9355; 0.3351 0.9911 0.2264; 0.5048 0.2464 0.2048; 0.3282 0.2004 0.4331; 0.5113 0.4221 0.4392; 0.3330 0.9560 0.7162; 0.5227 0.2424 0.6638; 0.3423 0.1879 0.9565; 0.4930 0.4205 0.9798; 0.3544 0.5082 0.2026; 0.5108 0.7541 0.1903; 0.3388 0.6745 0.4324; 0.5302 0.9046 0.4367; 0.3133 0.5039 0.6770; 0.5318 0.7486 0.6681; 0.3248 0.6654 0.9941; 0.5166 0.8740 0.9186; 0.6704 0.0017 0.2101; 0.8361 0.2468 0.1821; 0.6743 0.1675 0.4373; 0.8391 0.4127 0.4341; 0.6712 0.0035 0.6868; 0.8379 0.2519 0.6840; 0.6676 0.2019 0.9205; 0.8313 0.4160 0.9346; 0.6689 0.4953 0.1909; 0.8287 0.7554 0.2126; 0.6751 0.6619 0.4370; 0.8362 0.9187 0.4478; 0.6993 0.5097 0.6731; 0.8342 0.7559 0.6947; 0.6402 0.6373 0.9226; 0.8532 0.9406 0.9151"}}, "run_times": ["one phase's search with PET-MAD, and its r²SCAN+rVV10 relaxations in our DFT code, 2 runs (96 atoms): 181 to 259 s each on 8 vCPUs (AMD EPYC).", "one phase's r²SCAN+rVV10 relaxations in our DFT code as a clamped film, with starts and steps from PET-MAD (96 atoms): 276 s on 8 vCPUs (Intel Xeon).", "one route's r²SCAN+rVV10 relaxations and elastic bands in our DFT code, with starts and steps from PET-MAD (96 atoms): 1,176 s on 8 vCPUs (AMD EPYC 9755).", "r²SCAN+rVV10 single points in our DFT code, with a search for lower electronic states and Bader charges (96 atoms): 726 s on 8 vCPUs (AMD EPYC 9755).", "the phases, bands and saddle relaxed again in r²SCAN, in our DFT code, with steps from PET-MAD (96 atoms): 552 s on 8 vCPUs (AMD EPYC 9755).", "r²SCAN single points in our DFT code, with a search for lower electronic states (96 atoms): 277 s on 8 vCPUs (AMD EPYC 9755).", "the phases, bands and saddle relaxed again in PBEsol, in our DFT code, with steps from PET-MAD (96 atoms): 503 s on 8 vCPUs (AMD EPYC 9755).", "PBEsol single points in our DFT code, with a search for lower electronic states (96 atoms): 234 s on 8 vCPUs (AMD EPYC 9755).", "the phases, bands and saddle relaxed again in LDA, in our DFT code, with steps from PET-MAD (96 atoms): 526 s on 8 vCPUs (AMD EPYC 9755).", "LDA single points in our DFT code, with a search for lower electronic states (96 atoms): 237 s on 8 vCPUs (AMD EPYC 9755).", "HSE06 single points in our DFT code, with a search for lower electronic states (96 atoms): 56 s on one H100."]}